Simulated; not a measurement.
{"formula": "FrCuZrSe3", "space_group": "Cmcm", "property": "relaxed structure and formation energy", "method": {"name": "r²SCAN+rVV10", "program": "dft", "known_error": "On compounds with a large volume per atom in our tests, it missed measured formation enthalpies by 0.06 eV per atom and volumes by 1.7% on average."}, "notes": ["A learned potential took the relaxation's first steps, and DFT finished it. No distortion of lower symmetry was looked for, except any that an order of spins or orbitals brings, so the crystal may be unstable against one.", "The values with spin–orbit coupling rest on a further run, with no atom moved. All the others leave it out.", "The hull is built from a list of measured and predicted phases of these elements, in the same method. Most of those were relaxed by a learned potential and then loosely by DFT, which in a few left the potential's cell as it was.", "A label such as Se1 counts that element's sites, in the structure's order.", "Our list of phases has no other structure of this formula, so none was compared.", "Nearly all the compounds of Fr from which the hull is built are copies of like elements' compounds, so a missing competing phase is likelier than usual.", "Francium has no stable isotope, so this crystal is radioactive.", "r²SCAN+rVV10 puts Cu's and Ag's filled d levels too high, so such a compound's gap is typically 0.6 to 1.1 eV too narrow, and can close."], "caution": "Some of these results are doubtful; see the notes after them.", "structure": {"cell": {"a": 3.915, "b": 16.223, "c": 10.218}, "sites": [["Fr", "4c", 0, 0.256, 0.25], ["Cu", "4c", 0, 0.5331, 0.25], ["Zr", "4a", 0, 0, 0], ["Se", "4c", 0, 0.9432, 0.25], ["Se", "8f", 0, 0.3882, 0.5512]], "relaxed_in": "r²SCAN+rVV10", "before_relaxation": {"source": "a guess, made by putting other elements into another crystal's structure, with its cell estimated from like compounds, by learned potentials and a fit to DFT's volumes", "space_group": "Cmcm", "cell": {"a": 3.961, "b": 16.331, "c": 10.301}, "sites": [["Fr", "4c", 0, 0.2538, 0.25], ["Cu", "4c", 0, 0.5322, 0.25], ["Zr", "4a", 0, 0, 0], ["Se", "4c", 0, 0.9419, 0.25], ["Se", "8f", 0, 0.3883, 0.5512]]}}, "values": {"formation_energy_eV_per_atom": -1.322, "energy_above_hull_meV_per_atom": 0, "band_gap_eV": 0.48, "gap_is_direct": true, "least_direct_gap_eV": 0.48, "density_g_per_cm3": 6.29, "volume_Å3_per_atom": 27.04, "magnetic_order": "none", "formation_energy_with_spin_orbit_eV_per_atom": -1.322, "band_gap_with_spin_orbit_eV": 0.45, "least_direct_gap_with_spin_orbit_eV": 0.45, "dimensions_of_bonding": 3, "is_polar": false, "nearest_neighbours_Å": {"Cu–Se": 2.4, "Zr–Se": 2.72, "Fr–Se": 3.61}, "neighbours": {"Fr": "8 Se (2 at 3.61, 4 at 3.66 and 2 at 3.75 Å)", "Cu": "4 Se (2 at 2.40 and 2 at 2.44 Å) and 4 Zr at 3.26 Å [CuSe₄ tetrahedron, angles 107 to 116°]", "Zr": "6 Se at 2.72 Å and 4 Cu at 3.26 Å [ZrSe₆ octahedron]", "Se1": "2 Cu at 2.44 Å (107° apart), 2 Zr at 2.72 Å and 2 Fr at 3.61 Å", "Se2": "1 Cu at 2.40 Å, 2 Zr at 2.72 Å and 3 Fr (2 at 3.66 and 1 at 3.75 Å)"}, "shortest_distances_of_other_pairs_Å": {"Fr–Fr": 3.91, "Cu–Cu": 3.91, "Zr–Zr": 3.91}, "lowest_mixture_of_other_formulas": [{"formula": "Cu2ZrSe3", "space_group": "C2/m", "share_of_atoms": 0.5, "formation_energy_eV_per_atom": -0.879, "structure_is_by_analogy": true}, {"formula": "Fr2ZrSe3", "space_group": "Cmcm", "share_of_atoms": 0.5, "formation_energy_eV_per_atom": -1.598, "structure_is_by_analogy": true}], "energy_above_that_mixture_meV_per_atom": -83}, "notes_on_the_results": {"notes": ["With a gap as narrow as this crystal's, r²SCAN+rVV10 can put the wrong valley lowest, as it does in Ge.", "Through its 4 Se, Cu shares edges with 4 Zr, and corners with 2 Cu (Cu–Se–Cu 107°). Through its 6 Se, Zr shares edges with 4 Cu and 2 Zr, and corners with 2 Zr (Zr–Se–Zr 140°). That count leaves out Fr.", "The formation energy is relative to bcc Fr (a calculated form, as the solid has never been made), fcc Cu, ω-Zr (lower in r²SCAN+rVV10 than its usual form) and trigonal Se.", "The relaxed crystal is itself among the listed phases, one built by analogy with a form of CsCuZrSe₃.", "No moments survive from a start with parallel spins.", "The band gap is direct, at Γ."]}, "run_times": {"relaxation_and_ground_state": ["The learned potential PET-MAD, first guess at the structure, which DFT may not use (12 atoms): 15 s on 4 vCPUs (AMD EPYC).", "r²SCAN+rVV10 single point, 4 runs (12 atoms): from 38 s (48 k-points, spin-polarised) to 56 s (160 k-points) on 4 vCPUs, summing to 3.1 min.", "r²SCAN+rVV10 relaxation (12 atoms, 81 k-points, 6 steps): 65 s on 16 vCPUs (Intel Xeon).", "r²SCAN+rVV10 single point with band energies (12 atoms, 81 k-points, bands at 99 k-points): 31 s on 16 vCPUs (Intel Xeon).", "r²SCAN+rVV10 single point with band energies (12 atoms, 81 k-points, bands at 4 k-points): 65 s on 4 vCPUs (Intel Xeon).", "r²SCAN+rVV10+SOC single point with band energies (12 atoms, 40 k-points, bands at 9 k-points): 78 s on 16 vCPUs (Intel Xeon).", "Together these used 64 vCPU-minutes."]}}